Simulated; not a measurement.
{"formula": "Ni3In2Se2", "space_group": "R-3m", "property": "vacancy", "of": {"defect": "In vacancy", "site": ["In", "3a", 0, 0, 0], "charge": 0}, "method": {"name": "r²SCAN supercell, relaxed in a fixed cell", "program": "dft", "known_error": "In 25 pure metals the vacancy's energy was 0.3 eV from the measured one on average and up to 1.1 eV off; no alloy or metallic compound was checked, and of magnetic compounds only two oxides, whose O vacancies were 0.3 and 0.9 eV too high."}, "notes": ["It is in a supercell of 56 atoms that repeats every 10.8 Å.", "In the compound the chemical potential of In is at most its element's, and wherever it is lower, the vacancy costs less by as much.", "An element's sites are numbered in the order in which the structure lists them."], "caution": "Some of these results are doubtful; see the notes after them.", "values": {"formation_energy_with_its_atom_put_in_its_element_eV": 1.2, "the_same_with_no_atom_moved_eV": 1.71, "element_as": "tetragonal In (space group I4/mmm)", "change_of_net_moment_muB": null}, "structure": {"cell": {"a": 5.421, "c": 14.148}, "sites": [["Ni", "9d", 0.5, 0, 0.5], ["In", "3a", 0, 0, 0], ["In", "3b", 0, 0, 0.5], ["Se", "6c", 0, 0, 0.2825]], "relaxed_in": "r²SCAN", "starting_structure": "a calculated one from the Materials Project"}, "ground_state": {"method": "r²SCAN", "program": "dft", "energy_above_hull_meV_per_atom": 27, "magnetic_order": "none"}, "notes_on_the_results": {"notes": ["Of the sites that DFT relaxed, the cheapest is In1.", "Relaxing moves the nearest atoms: 6 Ni by 0.22 Å outwards; 6 Se by 0.13 Å inwards.", "A learned potential (PET-OMat) gave DFT its first guesses, and found no other low minimum by pushing the atoms around this vacancy. Also relaxed: In2, 0.28 eV higher (its largest move is Ni's 0.10 Å). That comparison is only on the relaxation's coarser k-points.", "It came out with a moment of 2.8 μB, which isn't settled, since r²SCAN gives false moments to some non-magnetic metals."]}, "run_times": {"this_property": ["The learned potential PET-OMat, relaxations of a supercell with a vacancy (55 atoms, 2 defect positions): 34 s on 16 vCPUs (AMD EPYC).", "r²SCAN relaxation in a fixed cell, 4 runs (16 k-points): from 12 s (55 atoms, 4 steps) to 25 s (55 atoms, spin-polarised, 2 steps) on 16 vCPUs, summing to 75 s.", "r²SCAN single point, 8 runs (55 atoms, spin-polarised): from 25 s (16 k-points) to 3.8 min (162 k-points) on 16 vCPUs, summing to 11 min.", "r²SCAN single point, 3 runs: from 8 s (7 atoms, 128 k-points) to 79 s (55 atoms, 16 k-points) on 4 vCPUs (Intel Xeon), summing to 1.9 min.", "Together these used 3.7 vCPU-hours.", "Its runs, timed or not, include those on the perfect crystal, but not any shared ones behind its element's energy."]}}